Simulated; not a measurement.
{"material": "amorphous SiO₂/largely crystalline HfO₂ with an oxide layer of 50% Ho and 50% Tl", "family": "dipole layers between amorphous silica and largely crystalline hafnia", "design": {"dopant": "Ho", "codopant": "Tl", "share": 50}, "added_cations_1e14_per_cm2": {"Ho": 3.63, "Tl": 3.63}, "method": "Learned potentials made this structure. NEP89 quenched the two films, and PET-MAD relaxed them, and then, with every mass set to 25 u, melted the middle of the stack at 5000 K, held it at 3200 K for 4.5 ps, cooled it to 1400 K in 9 ps and then to 100 K, and relaxed it. r²SCAN in our DFT code at 500 eV (PAW, Γ point, dipole correction) then relaxed it for up to 12 steps, towards 0.12 eV/Å. Atoms tagged 0 stayed where the potentials put them, and those tagged 2 moved as one body. The undoped stacks' and crystalline oxides' values were calculated beforehand in our DFT code, with the same PAW files. A threshold shift is the vacuum step of a blank, which is the same stack with a layer of HfO₂, less this stack's. The learned potential is poor for open 4f shells, so it melted Y in place of Ho, and only the DFT relaxation tells the two apart. There Ho is trivalent, with its 4f electrons held in the core, so their levels are left out of the gap.", "check_against_measurements": "This method missed its check: for six elements, differences between mean shifts were 0.32 V off, where 0.25 was allowed and predicting no change gives 0.44. That supports a large change's direction, and not its size. The other quantities are unchecked. No measured shift was compared for Ho. No measured shift was compared for Tl.", "limits": "There is no silicon channel, gate metal or fixed charge, and the layer was put at the interface by hand. The potentials have no explicit long-range electrostatics. PET-MAD's energies favour large dipoles more than r²SCAN's do, so it probably exaggerates differences between layers. The slab's free faces can set its gap. The melt's height is fixed by an assumed volume for each oxide, which the added thickness mostly repeats.", "note": "This is one small glass. Its step scatters from glass to glass by 0.6 to 1.2 V, depending on the layer, so only the mean of many is a prediction. A state's shares are as our DFT code divides it among the atoms, and another division would give other shares.", "caution": "Some of these results are doubtful; see the notes after them.", "zero_of_the_shifts": "The blank only adds HfO₂ to HfO₂, which should shift nothing, yet its vacuum step lies 0.26 ± 0.05 V from that of the stack with no layer, for an unknown cause. So the zero of these shifts is unsure by about that much, and those from the blank were mostly more negative than the measured ones.", "threshold_shift_of_all_cells_V": {"mean": -0.807, "standard_error": 0.076, "cells": 126, "mean_from_the_stack_with_no_layer": -0.536}, "r2SCAN": {"vacuum_step_hafnia_less_silica_eV": -0.84, "slab_gap_eV": 3.95, "highest_filled_state_shares": {"O": 0.71, "Si": 0.0, "Hf": 0.03, "Tl": 0.25, "Ho": 0.01}, "lowest_empty_state_shares": {"O": 0.39, "Si": 0.01, "Hf": 0.08, "Tl": 0.45, "Ho": 0.07}, "threshold_shift_V": -0.25, "largest_force_left_eV_per_angstrom": 0.087, "dopants": {"Ho": {"effective_coordination_number": 5.48, "oxygen_bond_angstrom": 2.231, "share_of_its_oxygens_on_Si": 0.32, "share_of_its_oxygens_on_Hf": 0.68}, "Tl": {"effective_coordination_number": 2.19, "oxygen_bond_angstrom": 2.529, "share_of_its_oxygens_on_Si": 0.43, "share_of_its_oxygens_on_Hf": 0.57}}, "Si_O_Si_bridges": 45, "oxygens_on_one_Si": 6, "O_O_bonds": 0}, "structure_from_the_learned_potentials": {"cell_angstrom": [10.5, 10.5, 29.0], "elements": "O O O Si O O Si Si O O O O O O Si O O Si Si O O O Si O O Si Si Si Si O O O Si Si O O O O O O O O O Si O Si O O O O O O Si Si Si O Si O Si O Si O O Si O Si Si O O O O O O O Hf Hf O O O Hf O O O Hf O Hf Hf O O O O Hf O Hf O O Hf O Hf O Hf O O Hf O Hf O O O O O O Hf O O O O Hf Hf Hf O O O O O Hf O Hf O O O Hf Hf Hf O O Hf O Hf O O O O O Tl O Ho Tl Ho Tl O Ho Ho Tl O O O O O O", "tags": "0101010001001100011110011111000000101000011100110011001110000000111100112121111221111222211111112111122221221222211122112221111212112112212211211111111111111111", "positions_angstrom": [[1.491, 1.993, 8.634], [2.332, 4.084, 10.079], [9.067, 2.102, 5.128], [4.696, 9.055, 11.514], [9.126, 8.83, 7.286], [1.691, 6.03, 11.555], [10.117, 4.784, 8.009], [3.852, 3.66, 6.297], [1.049, 8.034, 7.352], [4.92, 8.546, 9.999], [8.272, 7.332, 5.285], [5.706, 0.946, 7.855], [7.315, 2.2, 9.472], [0.306, 10.16, 8.833], [5.2, 6.271, 6.911], [8.322, 10.027, 5.09], [3.523, 3.583, 7.857], [0.616, 1.014, 9.641], [4.016, 3.019, 13.621], [4.541, 2.097, 14.872], [8.92, 9.36, 11.541], [2.605, 4.09, 5.384], [10.39, 8.672, 8.288], [1.604, 0.747, 10.917], [9.141, 6.815, 11.849], [8.298, 2.215, 10.778], [7.488, 10.024, 11.277], [1.045, 4.703, 10.809], [1.323, 4.971, 5.759], [8.034, 4.657, 5.482], [4.728, 7.453, 5.906], [4.507, 6.543, 8.359], [7.152, 0.854, 8.606], [3.943, 8.838, 6.201], [2.486, 7.686, 9.776], [4.949, 4.838, 6.207], [10.37, 4.848, 9.619], [9.481, 3.463, 7.306], [6.614, 1.457, 5.409], [8.233, 0.871, 7.387], [0.058, 4.29, 5.02], [7.26, 10.12, 9.655], [2.997, 2.225, 12.602], [3.863, 7.889, 8.977], [1.112, 4.947, 7.387], [1.286, 8.006, 5.74], [9.759, 1.699, 10.236], [3.743, 1.981, 10.012], [4.82, 10.1, 5.775], [6.773, 6.34, 7.173], [8.065, 3.635, 11.403], [10.0, 7.829, 9.593], [9.26, 3.594, 5.688], [5.319, 1.043, 6.265], [2.765, 2.904, 9.08], [3.562, 8.007, 12.142], [3.094, 1.248, 11.326], [9.29, 6.03, 7.37], [9.034, 8.709, 5.661], [0.013, 8.662, 5.012], [8.076, 6.075, 6.289], [2.578, 8.879, 5.351], [1.52, 6.485, 5.262], [8.101, 0.973, 5.764], [6.249, 9.243, 12.032], [2.166, 7.556, 11.359], [9.838, 8.061, 11.202], [0.859, 8.423, 11.773], [3.565, 8.89, 7.78], [4.25, 2.17, 5.868], [4.048, 0.009, 11.688], [7.662, 1.066, 11.835], [6.899, 5.392, 23.282], [8.359, 10.263, 18.721], [4.187, 5.63, 23.382], [4.533, 9.023, 19.608], [2.541, 3.682, 20.042], [5.063, 7.106, 19.414], [5.341, 2.064, 17.763], [4.304, 1.727, 23.421], [8.211, 0.278, 23.424], [7.102, 0.52, 15.81], [7.571, 4.123, 20.23], [9.363, 8.756, 19.593], [7.94, 2.088, 18.189], [6.969, 7.32, 22.596], [1.405, 3.586, 21.813], [5.266, 7.342, 23.815], [10.485, 3.51, 23.401], [8.549, 3.49, 14.334], [0.251, 8.844, 17.947], [1.405, 10.417, 18.427], [9.613, 5.973, 14.659], [8.618, 4.789, 15.924], [8.249, 1.346, 21.069], [0.204, 10.323, 20.053], [9.562, 9.1, 23.217], [2.564, 6.546, 20.368], [3.982, 5.332, 19.581], [8.089, 5.04, 17.937], [9.454, 1.582, 19.419], [8.028, 8.078, 23.988], [8.314, 6.203, 21.451], [9.177, 5.129, 22.976], [5.694, 1.976, 21.988], [3.92, 2.059, 19.288], [2.718, 2.136, 22.34], [4.897, 5.417, 21.567], [0.306, 1.908, 21.283], [2.333, 5.042, 22.819], [2.982, 0.019, 23.581], [8.486, 9.033, 21.507], [6.389, 3.898, 21.834], [5.152, 3.56, 19.898], [3.313, 9.328, 21.267], [2.733, 5.206, 17.809], [10.26, 6.789, 23.462], [4.177, 8.956, 23.051], [6.573, 6.955, 17.795], [6.711, 0.396, 17.681], [4.634, 3.677, 23.896], [5.495, 0.037, 23.542], [8.022, 3.317, 22.88], [7.336, 6.63, 16.018], [0.066, 7.251, 20.197], [9.242, 5.485, 19.663], [5.404, 0.365, 19.723], [9.388, 1.822, 22.758], [10.073, 3.521, 19.354], [0.209, 0.372, 23.369], [5.963, 8.942, 17.841], [6.707, 3.626, 18.381], [6.831, 0.137, 21.916], [1.052, 3.741, 17.952], [2.98, 9.069, 18.327], [2.88, 7.37, 23.277], [1.691, 0.24, 21.848], [0.394, 1.533, 17.902], [1.297, 6.847, 22.07], [5.802, 8.791, 21.648], [0.039, 5.08, 21.403], [2.527, 0.787, 19.917], [0.839, 8.816, 22.184], [5.352, 5.197, 17.882], [8.676, 8.335, 14.85], [0.147, 5.627, 18.164], [9.175, 4.902, 12.746], [5.698, 4.451, 10.74], [4.251, 3.743, 16.392], [1.567, 6.124, 14.882], [0.013, 3.847, 16.277], [6.772, 2.211, 14.488], [1.584, 7.124, 18.487], [0.458, 2.202, 14.451], [3.226, 4.202, 14.429], [6.682, 3.708, 16.152], [5.41, 3.388, 12.888], [8.121, 7.293, 18.999], [0.423, 3.907, 12.036], [2.828, 2.523, 17.648]]}, "structure_after_r2SCAN": {"cell_angstrom": [10.5, 10.5, 29.0], "elements": "O O O Si O O Si Si O O O O O O Si O O Si Si O O O Si O O Si Si Si Si O O O Si Si O O O O O O O O O Si O Si O O O O O O Si Si Si O Si O Si O Si O O Si O Si Si O O O O O O O Hf Hf O O O Hf O O O Hf O Hf Hf O O O O Hf O Hf O O Hf O Hf O Hf O O Hf O Hf O O O O O O Hf O O O O Hf Hf Hf O O O O O Hf O Hf O O O Hf Hf Hf O O Hf O Hf O O O O O Tl O Ho Tl Ho Tl O Ho Ho Tl O O O O O O", "tags": "0101010001001100011110011111000000101000011100110011001110000000111100112121111221111222211111112111122221221222211122112221111212112112212211211111111111111111", "positions_angstrom": [[1.491, 1.993, 8.634], [2.336, 4.101, 10.053], [9.067, 2.102, 5.128], [4.699, 9.028, 11.507], [9.126, 8.83, 7.286], [1.716, 6.001, 11.561], [10.117, 4.784, 8.009], [3.852, 3.66, 6.297], [1.049, 8.034, 7.352], [4.924, 8.538, 9.988], [8.272, 7.332, 5.285], [5.706, 0.946, 7.855], [7.308, 2.181, 9.496], [0.316, 10.152, 8.832], [5.2, 6.271, 6.911], [8.322, 10.027, 5.09], [3.523, 3.583, 7.857], [0.624, 1.008, 9.639], [4.13, 2.804, 13.696], [4.631, 1.79, 14.885], [8.887, 9.228, 11.547], [2.605, 4.09, 5.384], [10.39, 8.672, 8.288], [1.607, 0.743, 10.916], [9.27, 6.676, 11.887], [8.309, 2.177, 10.792], [7.502, 9.966, 11.259], [1.048, 4.692, 10.804], [1.323, 4.971, 5.759], [8.034, 4.657, 5.482], [4.728, 7.453, 5.906], [4.507, 6.543, 8.359], [7.152, 0.854, 8.606], [3.943, 8.838, 6.201], [2.49, 7.67, 9.78], [4.949, 4.838, 6.207], [10.369, 4.838, 9.616], [9.481, 3.463, 7.306], [6.614, 1.457, 5.409], [8.233, 0.871, 7.387], [0.058, 4.29, 5.02], [7.276, 10.103, 9.639], [3.04, 2.152, 12.648], [3.86, 7.883, 8.976], [1.112, 4.947, 7.387], [1.286, 8.006, 5.74], [9.76, 1.679, 10.218], [3.738, 1.988, 10.028], [4.82, 10.1, 5.775], [6.773, 6.34, 7.173], [8.073, 3.594, 11.423], [10.004, 7.806, 9.586], [9.26, 3.594, 5.688], [5.319, 1.043, 6.265], [2.766, 2.905, 9.083], [3.577, 7.979, 12.139], [3.099, 1.229, 11.333], [9.29, 6.03, 7.37], [9.034, 8.709, 5.661], [0.013, 8.662, 5.012], [8.076, 6.075, 6.289], [2.578, 8.879, 5.351], [1.52, 6.485, 5.262], [8.101, 0.973, 5.764], [6.248, 9.217, 12.021], [2.178, 7.528, 11.364], [9.859, 7.97, 11.21], [0.868, 8.395, 11.762], [3.565, 8.89, 7.78], [4.25, 2.17, 5.868], [4.048, -0.021, 11.655], [7.715, 0.996, 11.83], [7.07, 4.955, 23.344], [8.52, 9.831, 18.761], [4.358, 5.192, 23.444], [4.693, 8.603, 19.669], [2.701, 3.257, 20.099], [5.221, 6.684, 19.484], [5.484, 1.659, 17.805], [4.474, 1.29, 23.483], [8.382, -0.159, 23.486], [7.222, 0.179, 15.855], [7.734, 3.696, 20.286], [9.524, 8.324, 19.645], [8.082, 1.658, 18.266], [7.139, 6.883, 22.658], [1.576, 3.148, 21.875], [5.436, 6.905, 23.877], [10.656, 3.073, 23.463], [8.631, 3.185, 14.314], [0.412, 8.396, 18.008], [1.563, 9.976, 18.476], [9.709, 5.654, 14.751], [8.71, 4.422, 15.968], [8.417, 0.907, 21.128], [0.369, 9.886, 20.1], [9.732, 8.663, 23.279], [2.728, 6.115, 20.434], [4.14, 4.902, 19.66], [8.234, 4.62, 17.991], [9.615, 1.141, 19.479], [8.198, 7.641, 24.05], [8.485, 5.765, 21.513], [9.348, 4.692, 23.038], [5.865, 1.539, 22.05], [4.071, 1.636, 19.345], [2.888, 1.699, 22.402], [5.068, 4.979, 21.629], [0.468, 1.478, 21.336], [2.504, 4.605, 22.881], [3.152, -0.418, 23.643], [8.657, 8.596, 21.569], [6.56, 3.461, 21.896], [5.312, 3.118, 19.971], [3.483, 8.908, 21.329], [2.891, 4.797, 17.875], [10.431, 6.352, 23.524], [4.347, 8.519, 23.113], [6.709, 6.532, 17.886], [6.861, -0.007, 17.734], [4.805, 3.24, 23.958], [5.666, -0.4, 23.604], [8.193, 2.879, 22.942], [7.43, 6.224, 16.084], [0.228, 6.819, 20.252], [9.4, 5.054, 19.728], [5.56, -0.049, 19.756], [9.559, 1.384, 22.82], [10.222, 3.085, 19.393], [0.38, -0.065, 23.431], [6.127, 8.522, 17.904], [6.862, 3.203, 18.451], [7.002, -0.301, 21.978], [1.18, 3.315, 18.0], [3.132, 8.615, 18.407], [3.051, 6.933, 23.339], [1.861, -0.197, 21.91], [0.555, 1.098, 17.95], [1.468, 6.41, 22.132], [5.972, 8.354, 21.71], [0.205, 4.634, 21.452], [2.682, 0.356, 19.962], [1.01, 8.379, 22.246], [5.501, 4.766, 17.966], [8.71, 7.975, 14.918], [0.306, 5.199, 18.223], [9.235, 4.747, 12.804], [5.661, 4.352, 10.885], [4.382, 3.364, 16.495], [1.695, 5.79, 14.998], [0.101, 3.439, 16.326], [6.853, 1.882, 14.556], [1.739, 6.687, 18.576], [0.313, 1.763, 14.575], [3.428, 3.983, 14.576], [6.81, 3.312, 16.204], [5.531, 3.133, 12.959], [8.28, 6.861, 19.062], [0.459, 3.85, 12.013], [2.978, 2.126, 17.705]]}, "notes_on_the_results": {"known_limit": "Where our DFT code holds a lanthanide's 4f shell in the core, it uses pslibrary's PAW files with an added f projector. That projector was set by agreement with VASP, so a repeat in VASP isn't wholly independent. "}, "run_times": ["melt and quench of 2 cells with the learned potential PET-MAD, 64 runs (160 atoms): 2,707 to 10,926 s each on 4 vCPUs (AMD EPYC, Intel Xeon).", "r²SCAN relaxation in our DFT code, 126 runs (160 atoms): 123 to 1,698 s each on 16 vCPUs (AMD EPYC, Intel Xeon).", "HSE06 single point in our DFT code, 4 runs (160 atoms): 469 to 783 s each on 16 vCPUs (AMD EPYC, Intel Xeon)."]}